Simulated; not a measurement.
{"formula": "P4N4F8", "space_group": "P2_1/c", "property": "spin–orbit splittings at the band edges", "method": {"name": "r²SCAN with spin–orbit coupling", "program": "dft", "known_error": "In our tests on 11 semiconductors with no atom heavier than tellurium, r²SCAN's split-off energies were typically 5% under the measured ones (in Carrier and Wei, arXiv:cond-mat/0403409), while its gaps are usually too narrow, and its spin splittings have had only one test against measurement (Sakano et al., arXiv:1205.3005)."}, "notes": ["The bands, and so the gap, were made self-consistent with spin–orbit coupling, with no atom moved.", "The crystal has an inversion, which with time reversal keeps every level twofold, so no band's spins are split.", "Coordinates of k are in the reciprocal axes of the conventional cell.", "The remaining notes are on the crystal's structure and ground state.", "In a crystal of molecules, the gap in r²SCAN+rVV10 was typically 35 to 45% narrower than by G₀W₀ in our tests."], "caution": "The crystal's structure or ground state is in some doubt; see the notes after the results.", "values": {"r²SCAN_gap_without_the_coupling_eV": 6.1, "r²SCAN_gap_with_the_coupling_eV": 6.1, "valence_top_at": "near k = (0.46, 0, 0.04)", "conduction_bottom_at": "Γ", "valence_spin_splitting_meV": 0, "valence_spin_splitting_coefficient_α_eV_Å": 0, "conduction_spin_splitting_meV": 0, "conduction_spin_splitting_coefficient_α_eV_Å": 0}, "structure": {"cell": {"a": 4.677, "b": 13.396, "c": 7.214, "beta": 108.86}, "sites": [["P", "4e", 0.0609, 0.1206, 0.189], ["P", "4e", 0.3528, 0.5713, 0.7109], ["N", "4e", 0.2155, 0.6101, 0.4987], ["N", "4e", 0.2816, 0.0333, 0.277], ["F", "4e", 0.0588, 0.6585, 0.1493], ["F", "4e", 0.2507, 0.2118, 0.1706], ["F", "4e", 0.3094, 0.6498, 0.855], ["F", "4e", 0.3009, 0.0781, 0.7392]], "relaxed_in": "r²SCAN+rVV10", "starting_structure": "a measured one from the Crystallography Open Database"}, "ground_state": {"method": "r²SCAN+rVV10", "program": "dft", "energy_above_hull_meV_per_atom": 0, "magnetic_order": "none"}, "notes_on_the_results": {"notes": ["Without the coupling, neither edge is a threefold level that lies clear of the other bands, so no split-off energy is given.", "The remaining notes are on the crystal's structure and ground state.", "Its volume ends 14% smaller and its cell's a ends 9% shorter than in the measured structure from which it began. The calculation leaves out thermal and zero-point expansion."]}, "run_times": {"this_property": ["r²SCAN single point (32 atoms, 24 k-points): 22 s on 4 vCPUs (Intel Xeon).", "r²SCAN single point (32 atoms, 96 k-points): 25 s on 16 vCPUs (Intel Xeon).", "r²SCAN single point with band energies, 3 runs (32 atoms, 24 k-points): from 9 s (bands at 11 k-points) to 11 s (bands at 21 k-points) on 16 vCPUs, summing to 31 s.", "r²SCAN+SOC single point with band energies (32 atoms, 24 k-points, with a search for the band edges over many further k-points): 35 s on 16 vCPUs (Intel Xeon).", "Together these used 26 vCPU-minutes."]}}